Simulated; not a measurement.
{"formula": "La6RhIr", "space_group": "P-31c", "property": "orbital make-up of the electronic states", "method": {"name": "r²SCAN, with Löwdin's projections of the states", "program": "our DFT code", "known_error": "In our tests on 61 crystals, our DFT code and VASP agreed within 0.05 eV on a centre and 1 point on a share nine times in ten, but another choice of orbitals often changes a share by 10 to 60% of itself, and typically moves a centre by 0.1 eV, or by 0.3 for an early metal's d and 0.7 for a metal's p."}, "notes": ["Our DFT code projects the states on free atoms' orbitals, made orthogonal by Löwdin's method, and our own script averages over energy, so counts and shares are approximate.", "A shell's centre is the mean energy of the middle 80% of its filled states, over all its element's atoms, and its marks are the means around their 10% and 90% points. Its count includes its share of the bonds, so a formally empty shell has one too.", "Energies are from the Fermi level, and states are counted down to −12 eV, or −17 for La 5d. A shell may have gaps between its marks, so its centre is a mean and needn't be a level. Weight in a distant band can pull a mark far out, and the centre too.", "Densities of states are of both spins, and are converged to about 5%, except beside narrow peaks and in dips. Those at the Fermi level are averaged over about 0.1 eV, so beside a steep edge they take in its tail.", "The rest of the states lies in shells that aren't named, such as most elements' outer s, or in no orbital, as between the atoms. Most metals' empty p shells aren't projected on, so their neighbours' counts and shares take in part of that weight.", "The d shell of La is wide enough to take in part of the neighbours' states, so its weight in the filled states and at the Fermi level can be too high.", "The f shell of La is empty in the free atom, so its count is mixed in from other states, and its weight in the filled states and at the Fermi level depends much on the projection.", "These states are calculated without spin–orbit coupling, which would split Ir 5d."], "values": {"filled_shells": {"La 5d": {"electrons_per_atom": 2.1, "centre_eV": -1.6, "lower_mark_eV": -3.5, "upper_mark_eV": -0.2}, "La 4f": {"electrons_per_atom": 0.1, "centre_eV": -1.96, "lower_mark_eV": -3.4, "upper_mark_eV": -0.2}, "Rh 4d": {"electrons_per_atom": 8.3, "centre_eV": -2.99, "lower_mark_eV": -3.4, "upper_mark_eV": -2.5}, "Ir 5d": {"electrons_per_atom": 7.9, "centre_eV": -3.18, "lower_mark_eV": -3.5, "upper_mark_eV": -2.4}}, "states_at_the_fermi_level_per_eV_per_atom": 1.19, "mean_states_per_eV_per_atom_in_ranges_from_the_fermi_level": {"−1.5 to 0 eV": 0.85, "−0.3 to 0 eV": 0.9, "0 to 0.3 eV": 1.21, "0 to 1.5 eV": 1.82}, "shares_at_the_fermi_level_percent": {"La 5d": 76, "La 4f": 8, "Rh 4d": 2, "Ir 5d": 2, "the rest": 12}, "states_at_the_fermi_level_per_eV_per_atom_of_its_element": {"La 5d": 1.2, "La 4f": 0.13, "Rh 4d": 0.22, "Ir 5d": 0.18}}, "structure": {"cell": {"a": 6.968, "c": 13.486}, "sites": [["La", "12i", -0.0004, 0.3348, 0.6247], ["Rh", "2b", 0, 0, 0], ["Ir", "2c", "1/3", "2/3", 0.25]], "relaxed_in": "r²SCAN", "starting_structure": "a calculated one from the Alexandria database"}, "ground_state": {"method": "r²SCAN", "program": "our DFT code", "energy_above_hull_meV_per_atom": 61, "magnetic_order": "none"}, "notes_on_the_results": {"notes": ["Within 1.5 eV of the Fermi level the density of states, per eV and atom and averaged over about 0.1 eV, is highest (2.41) at +1.00 eV. Within 1.5 eV of the Fermi level it is lowest (0.63) at −1.10 eV."]}, "run_times": {"this_property": ["Our DFT code, r²SCAN single point with density of states (16 atoms, 108 k-points, 605-point k-mesh for the density of states): 71 s on 16 vCPUs (Intel Xeon)."]}}